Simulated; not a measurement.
{"material": "amorphous Zr₀.₈Lu₀.₂O₁.₉ on GaN", "family": "amorphous insulators on GaN and silicon carbide", "design": {"channel": "GaN", "host": "Zr", "guest": "Lu", "share": 0.2, "nitrogen": 0}, "what": "one cell of amorphous Zr₀.₈Lu₀.₂O₁.₉", "formula": "Lu6Zr24O57", "method": "Quenched from the melt with the learned potential PET-MAD, which also gave the vibrations, and relaxed with its cell in r²SCAN (our DFT code). The gap with vibrations is from one snapshot, so its difference from the gap at rest is noisy. A gap is at Γ. It passes over one filled level for every 20 anions, and up to as many empty ones that are spread over fewer than ten atoms. The optical permittivity is from r²SCAN in VASP.", "check_against_measurements": {"summary": "Barriers for holes were compared with 18 photoemission values from three groups, mostly of simple oxides on GaN. A change of insulator within one group's values was 0.63 eV off, against 1.03 eV for predicting no change, but among the metal oxides alone it was hardly better than predicting no change. Barriers for electrons failed the same check (1.6 eV off, no better than no change), and oxynitrides, the interface's own dipole and the other properties are unchecked.", "properties": {"barrier for holes": {"bar": "missed, with an error in a change of 0.63 eV, where 0.5 was allowed and predicting no change gives 1.03", "least_change_taken_as_resolved": "0.65 eV"}}, "failed": {"barrier for electrons": "an error in a change of 1.63 eV, against a bar of 0.50 and 1.60 for predicting no change"}}, "known_limit": "Against 12 measured cases on GaN and SiC, ten of this method's conduction edges were within about 0.8 eV, as often high as low. MgO's was about 3 eV too low, and that of an oxide of Al and Ti 1.5 eV too high. So a change in the barrier for electrons between insulators was no better than predicting none.", "caveats": ["By our own rule, a cell is partly crystallised if its cations' strongest Bragg peak is over half a perfect crystal's. Glassy ones have 0.15 to 0.4 of it, and some lie between.", "The hybrid's gaps of these glasses can miss those of real films by about 2 eV either way. Silica's is 9.9 eV against a measured 8.9 (Afanas'ev and Stesmans, 2000), and MgO's barriers on GaN are 2.3 eV for holes and 0.1 for electrons, against a measured 1.2 and 2.8 (Supardan and colleagues, 2019)."], "quench_ps": 14.1, "partly_crystallised": false, "density_g_cm3": 6.229, "optical_permittivity_zz": 4.452, "gap_ev": {"r2scan": 4.164, "hse06": 5.267, "dielectric_dependent_pbe0": 5.794, "dielectric_dependent_pbe0_with_vibrations": 5.566}, "cations": {"Lu": {"anions_around": 6.667, "median_bond_angstrom": 2.264}, "Zr": {"anions_around": 6.792, "median_bond_angstrom": 2.147}}, "largest_force_left_ev_angstrom": 0.043, "structure_from_learned_potential": {"lattice_angstrom": [[10.36, 0.0, 0.0], [0.0, 10.36, 0.0], [0.0, 0.0, 10.36]], "sites_fractional": [["Lu", 0.6148, 0.3692, 0.5008], ["O", 0.2432, 0.285, 0.101], ["O", 0.204, 0.26, 0.4412], ["Zr", 0.6026, 0.8196, 0.2463], ["O", 0.0072, 0.9719, 0.9844], ["O", 0.6814, 0.3114, 0.0559], ["O", 0.4349, 0.8606, 0.8324], ["O", 0.7486, 0.1342, 0.1822], ["Zr", 0.0163, 0.7752, 0.4623], ["O", 0.8483, 0.2313, 0.8636], ["O", 0.9922, 0.9432, 0.3436], ["Zr", 0.8075, 0.5814, 0.6594], ["Zr", 0.8082, 0.0378, 0.3464], ["O", 0.1749, 0.8218, 0.8235], ["Zr", 0.2755, 0.2742, 0.6409], ["O", 0.7794, 0.8972, 0.1777], ["O", 0.4499, 0.7851, 0.3779], ["Zr", 0.9618, 0.5524, 0.9652], ["Zr", 0.3099, 0.8975, 0.2835], ["O", 0.4706, 0.2561, 0.9391], ["Zr", 0.309, 0.3588, 0.2901], ["Lu", 0.3407, 0.6215, 0.4437], ["O", 0.3046, 0.0032, 0.4646], ["O", 0.6098, 0.4673, 0.6939], ["O", 0.9601, 0.5811, 0.5004], ["Zr", 0.8199, 0.5623, 0.3329], ["O", 0.8409, 0.9857, 0.7905], ["O", 0.4925, 0.0157, 0.2595], ["O", 0.4402, 0.2384, 0.5417], ["Lu", 0.7136, 0.8962, 0.6333], ["O", 0.9185, 0.7242, 0.2967], ["O", 0.1959, 0.7676, 0.3857], ["Lu", 0.5048, 0.6245, 0.7829], ["O", 0.1817, 0.8816, 0.1244], ["O", 0.5481, 0.4995, 0.9534], ["Zr", 0.0983, 0.0795, 0.4534], ["O", 0.3443, 0.4145, 0.7685], ["Zr", 0.3178, 0.8179, 0.9769], ["O", 0.0573, 0.2065, 0.6161], ["O", 0.0711, 0.6538, 0.0902], ["O", 0.7088, 0.3941, 0.3023], ["Zr", 0.8356, 0.0775, 0.9794], ["Zr", 0.1655, 0.0985, 0.08], ["O", 0.6535, 0.6355, 0.2241], ["O", 0.4524, 0.4587, 0.4001], ["Zr", 0.0368, 0.3851, 0.4771], ["O", 0.1977, 0.4937, 0.362], ["O", 0.5169, 0.9747, 0.6288], ["Zr", 0.8541, 0.1869, 0.6685], ["O", 0.7067, 0.576, 0.4887], ["O", 0.9628, 0.4289, 0.304], ["O", 0.6683, 0.1683, 0.4358], ["O", 0.8128, 0.4868, 0.8377], ["O", 0.981, 0.194, 0.0815], ["O", 0.6759, 0.7179, 0.7271], ["O", 0.6389, 0.0468, 0.9625], ["O", 0.8454, 0.4896, 0.1066], ["Zr", 0.5804, 0.461, 0.1547], ["Lu", 0.3, 0.8992, 0.6576], ["O", 0.8941, 0.7512, 0.9549], ["O", 0.2003, 0.0801, 0.2641], ["Zr", 0.1959, 0.5768, 0.7613], ["Zr", 0.5433, 0.1468, 0.1051], ["O", 0.6527, 0.2062, 0.7171], ["O", 0.3466, 0.04, 0.0101], ["Zr", 0.9815, 0.8136, 0.1288], ["Zr", 0.9799, 0.8391, 0.8005], ["O", 0.0073, 0.6321, 0.7684], ["O", 0.135, 0.458, 0.9143], ["Zr", 0.3321, 0.4139, 0.9733], ["O", 0.3353, 0.6769, 0.6448], ["O", 0.9496, 0.1946, 0.3632], ["O", 0.849, 0.3657, 0.5811], ["O", 0.6727, 0.9075, 0.4193], ["O", 0.3833, 0.4936, 0.147], ["Zr", 0.86, 0.3059, 0.1893], ["O", 0.4891, 0.2842, 0.2262], ["O", 0.8569, 0.0367, 0.5464], ["O", 0.4367, 0.8072, 0.1315], ["Zr", 0.6642, 0.3534, 0.8555], ["Zr", 0.5058, 0.0692, 0.4603], ["Lu", 0.485, 0.0754, 0.8191], ["O", 0.2934, 0.1061, 0.7335], ["O", 0.1622, 0.4501, 0.6165], ["O", 0.8875, 0.7799, 0.6221], ["O", 0.0979, 0.9176, 0.5881], ["O", 0.3276, 0.6259, 0.9129]]}, "structure_after_r2scan": {"lattice_angstrom": [[10.139, -0.074, 0.229], [-0.074, 10.651, 0.031], [0.229, 0.031, 10.253]], "sites_fractional": [["Lu", 0.6151, 0.3686, 0.5024], ["O", 0.2381, 0.2908, 0.1102], ["O", 0.1978, 0.2552, 0.443], ["Zr", 0.6058, 0.8201, 0.2397], ["O", 0.0087, 0.9761, 0.9804], ["O", 0.6842, 0.3207, 0.0615], ["O", 0.4235, 0.8592, 0.8434], ["O", 0.7479, 0.1387, 0.1816], ["Zr", 0.0183, 0.7716, 0.4555], ["O", 0.8427, 0.2279, 0.8567], ["O", 0.9938, 0.9385, 0.3417], ["Zr", 0.8094, 0.5798, 0.6562], ["Zr", 0.8118, 0.0389, 0.3408], ["O", 0.1723, 0.8332, 0.8291], ["Zr", 0.2629, 0.2639, 0.6463], ["O", 0.7883, 0.9068, 0.1684], ["O", 0.4561, 0.7951, 0.379], ["Zr", 0.9591, 0.565, 0.961], ["Zr", 0.3131, 0.907, 0.2812], ["O", 0.4737, 0.2645, 0.9403], ["Zr", 0.3077, 0.3587, 0.2951], ["Lu", 0.3515, 0.6266, 0.4339], ["O", 0.3027, 0.0035, 0.4689], ["O", 0.6141, 0.4655, 0.6959], ["O", 0.9632, 0.5783, 0.4936], ["Zr", 0.8285, 0.5604, 0.3276], ["O", 0.8373, 0.9836, 0.7867], ["O", 0.4978, 0.0184, 0.2643], ["O", 0.4332, 0.2428, 0.5349], ["Lu", 0.7123, 0.8897, 0.6288], ["O", 0.9248, 0.7221, 0.286], ["O", 0.2025, 0.7653, 0.3766], ["Lu", 0.5057, 0.6168, 0.7829], ["O", 0.1836, 0.8949, 0.1239], ["O", 0.5464, 0.4994, 0.9566], ["Zr", 0.0908, 0.0739, 0.4593], ["O", 0.3382, 0.4042, 0.7669], ["Zr", 0.297, 0.7896, 0.9831], ["O", 0.0498, 0.1923, 0.6219], ["O", 0.0982, 0.6809, 0.0561], ["O", 0.7124, 0.3951, 0.3049], ["Zr", 0.8376, 0.0782, 0.9792], ["Zr", 0.1701, 0.1032, 0.0826], ["O", 0.6556, 0.6389, 0.2244], ["O", 0.467, 0.469, 0.3837], ["Zr", 0.0318, 0.3769, 0.4757], ["O", 0.2029, 0.4905, 0.3849], ["O", 0.5162, 0.9777, 0.633], ["Zr", 0.84, 0.1799, 0.663], ["O", 0.7079, 0.5734, 0.4876], ["O", 0.9716, 0.425, 0.2981], ["O", 0.6758, 0.167, 0.4462], ["O", 0.817, 0.4891, 0.8385], ["O", 0.9833, 0.196, 0.0729], ["O", 0.6752, 0.7153, 0.728], ["O", 0.6373, 0.0535, 0.9656], ["O", 0.8517, 0.4963, 0.1115], ["Zr", 0.5789, 0.465, 0.1661], ["Lu", 0.3023, 0.8944, 0.6643], ["O", 0.8906, 0.7544, 0.9546], ["O", 0.2004, 0.0812, 0.268], ["Zr", 0.1946, 0.5577, 0.7536], ["Zr", 0.54, 0.1518, 0.1096], ["O", 0.6397, 0.2086, 0.7202], ["O", 0.3617, 0.0646, 0.0291], ["Zr", 0.985, 0.8237, 0.1205], ["Zr", 0.9807, 0.8421, 0.7907], ["O", 0.014, 0.6382, 0.7608], ["O", 0.1261, 0.4596, 0.9208], ["Zr", 0.3311, 0.4132, 0.976], ["O", 0.3358, 0.668, 0.6404], ["O", 0.9509, 0.1925, 0.3591], ["O", 0.8446, 0.3596, 0.579], ["O", 0.6772, 0.9077, 0.415], ["O", 0.3777, 0.493, 0.151], ["Zr", 0.8632, 0.3072, 0.1861], ["O", 0.4865, 0.2831, 0.2372], ["O", 0.8644, 0.0306, 0.5413], ["O", 0.4329, 0.811, 0.131], ["Zr", 0.6628, 0.3526, 0.8591], ["Zr", 0.5043, 0.0743, 0.4644], ["Lu", 0.4797, 0.0749, 0.8295], ["O", 0.288, 0.103, 0.7418], ["O", 0.139, 0.4258, 0.6328], ["O", 0.8852, 0.7746, 0.6155], ["O", 0.0964, 0.9056, 0.5919], ["O", 0.3239, 0.614, 0.9088]]}, "run_times": ["r²SCAN and HSE06 on the channel's crystal in our DFT code (4 atoms): 11 s on 16 vCPUs (Intel Xeon).", "melt, quench and vibrations of the glass with PET-MAD, 6 runs (87 atoms): 1,240 to 1,305 s each on 4 vCPUs (AMD EPYC).", "r²SCAN relaxation of the glass in our DFT code, 6 runs (87 atoms): 275 to 957 s each on 16 vCPUs (Intel Xeon).", "levels of the glass in our DFT code, once with HSE06 and twice with dielectric-dependent PBE0, 6 runs (87 atoms): 251 to 501 s each on 16 vCPUs (Intel Xeon).", "melt and quench of the insulator on the channel with PET-MAD, 10 runs (293 atoms): 653 to 1,608 s each on 16 vCPUs (AMD EPYC, Intel Xeon).", "r²SCAN relaxation of the stack in our DFT code, 10 runs (383 atoms): 479 to 1,152 s each on 16 vCPUs (Intel Xeon)."]}